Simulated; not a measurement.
{"formula": "ZrTi2O6", "space_group": "Cm", "property": "phonon spectrum", "method": {"name": "harmonic phonons by finite displacements in r²SCAN", "program": "The DFT code for the forces and phonopy 4.13 for the interpolation, with our own scripts for the force constants and sums", "known_error": "In our tests of r²SCAN on insulators without moments, the highest optical frequency at Γ, without any longitudinal shift, was typically 1.3% from the measured one (91 crystals) and the entropy at 298 K 1.2% (62), with nine in ten within about 6 and 4%, but one soft polar mode was 30% too low."}, "notes": ["The force constants are from frozen waves at 14 distinct wavevectors, on a superlattice that is at least 13 Å across.", "The LO–TO splitting is from Born charges and ε∞ found by perturbation theory with r²SCAN.", "The optical frequencies at Γ are without the shift of the longitudinal modes.", "The sums over the modes are given whether or not the crystal survives to each temperature, and leave out anharmonicity and thermal expansion.", "An instability between the calculated wavevectors could be missed, as could a weak one to a uniform strain.", "The Debye temperature is that of a Debye spectrum with the same mean frequency, and can lie far from the usual one, which rests on the sound waves.", "The dispersion's lines are in the reciprocal axes of the conventional cell, and run from Γ up to the wave that doubles the primitive cell. A point with * is interpolated, which is least sure for the lowest branches, and can make a real mode imaginary. At ζ = 0 the longitudinal modes have their shift for that direction.", "Wavevectors q are in the reciprocal axes of the conventional cell.", "The remaining notes are on the crystal's structure and ground state.", "In a wide-gap oxide of Ti, V, Nb, Ta, Mo or W, the gap in r²SCAN is typically 0 to 15% below the measured edge of absorption, by our tests."], "structure": {"cell": {"a": 9.819, "b": 3.653, "c": 6.625, "beta": 118.86}, "sites": [["Zr", "2a", 0, 0, 0], ["Ti", "2a", 0.1547, 0, 0.6007], ["Ti", "2a", 0.7991, 0, 0.3573], ["O", "2a", 0.2382, 0, 0.3471], ["O", "2a", 0.3344, 0, 0.8723], ["O", "2a", 0.6215, 0, 0.0568], ["O", "2a", 0.6812, 0, 0.5496], ["O", "2a", 0.9464, 0, 0.2632], ["O", "2a", 0.9913, 0, 0.6725]], "relaxed_in": "r²SCAN", "starting_structure": "a calculated one from the Alexandria database"}, "values": {"has_imaginary_modes": false, "highest_frequency_cm-1": 876, "optical_frequencies_at_gamma_cm-1": [100, 146, 194, 199, 222, 243, 253, 264, 283, 302, 304, 356, 387, 403, 423, 456, 493, 504, 561, 563, 617, 691, 702, 807], "highest_longitudinal_frequency_at_gamma_cm-1": 876, "frequencies_at_zone_boundary_cm-1": {"q = (0, 0, 1/2)": [57, 100, 129, 133, 169, 183, 199, 225, 234, 265, 277, 286, 290, 309, 358, 396, 410, 446, 474, 493, 569, 597, 604, 613, 701, 787, 827], "q = (1, 0, 0)": [58, 93, 135, 137, 142, 188, 210, 235, 237, 253, 267, 300, 311, 331, 356, 358, 408, 428, 446, 512, 531, 543, 568, 701, 715, 761, 850], "q = (1, 0, 1/2)": [62, 97, 123, 132, 163, 175, 191, 192, 255, 286, 286, 301, 302, 322, 342, 364, 400, 454, 471, 493, 519, 563, 589, 702, 704, 754, 851], "q = (1/2, 1/2, 0)": [85, 108, 124, 153, 183, 198, 227, 248, 269, 276, 310, 320, 347, 354, 382, 412, 435, 455, 473, 484, 547, 587, 592, 658, 739, 826, 844], "q = (1/2, 1/2, 1/2)": [87, 103, 139, 171, 177, 210, 228, 232, 258, 283, 292, 330, 349, 352, 380, 408, 451, 460, 491, 493, 535, 567, 625, 657, 716, 823, 851]}, "dispersion_cm-1": {"(ζ, 0, 0)": {"ζ = 0": [0, 0, 0, 100, 173, 194, 199, 222, 245, 264, 269, 300, 302, 339, 364, 397, 423, 456, 466, 494, 513, 563, 617, 691, 702, 746, 859], "ζ = 1/2": [45, 65, 120, 128, 156, 191, 203, 222, 230, 263, 267, 302, 309, 341, 362, 371, 415, 451, 453, 484, 521, 565, 593, 701, 710, 749, 856], "ζ = 1": [58, 93, 135, 137, 142, 188, 210, 235, 237, 253, 267, 300, 311, 331, 356, 358, 408, 428, 446, 512, 531, 543, 568, 701, 715, 761, 850]}, "(0, ζ, 0)": {"ζ = 0": [0, 0, 0, 120, 146, 195, 199, 228, 243, 253, 283, 296, 304, 342, 356, 387, 403, 423, 493, 504, 525, 561, 617, 691, 701, 807, 849], "ζ = 1/2": [83, 114, 128, 153, 189, 207, 213, 239, 267, 285, 299, 327, 337, 365, 388, 404, 433, 445, 481, 495, 532, 586, 593, 658, 739, 822, 849], "ζ = 1": [58, 93, 135, 137, 142, 188, 210, 235, 237, 253, 267, 300, 311, 331, 356, 358, 408, 428, 446, 512, 531, 543, 568, 701, 715, 761, 850]}, "(0, 0, ζ)": {"ζ = 0": [0, 0, 0, 100, 177, 194, 199, 222, 251, 263, 264, 291, 302, 324, 358, 397, 406, 456, 491, 494, 561, 563, 592, 640, 702, 798, 818], "ζ = 1/4*": [45, 60, 106, 115, 166, 189, 198, 224, 246, 268, 268, 283, 296, 320, 357, 397, 407, 451, 483, 494, 567, 573, 596, 635, 701, 791, 824], "ζ = 1/2": [57, 100, 129, 133, 169, 183, 199, 225, 234, 265, 277, 286, 290, 309, 358, 396, 410, 446, 474, 493, 569, 597, 604, 613, 701, 787, 827]}}, "density_of_states": {"bin_width_cm-1": 50, "percent_of_modes": [0, 5, 7, 8, 10, 10, 9, 8, 7, 8, 4, 6, 3, 3, 3, 2, 5, 1]}, "mean_frequency_cm-1": 385, "mean_frequency_by_element_cm-1": {"Zr": 181, "Ti": 331, "O": 437}, "debye_temperature_of_the_mean_frequency_K": 739, "widest_gap_cm-1": 0, "zero_point_energy_meV_per_atom": 71.7, "vibrational_free_energy_meV_per_atom": {"50 K": 72, "100 K": 70, "200 K": 63, "298 K": 48, "600 K": -32, "1000 K": -193}, "vibrational_entropy_J_per_K_mol_atoms": {"50 K": 0.9, "100 K": 3.8, "200 K": 11.1, "298 K": 17.7, "600 K": 32.3, "1000 K": 44.4}, "isochoric_heat_capacity_J_per_K_mol_atoms": {"50 K": 2.2, "100 K": 6.8, "200 K": 14.3, "298 K": 18.5, "600 K": 22.9, "1000 K": 24.1}, "isochoric_specific_heat_at_298_K_J_per_g_K": 0.587, "mean_on_site_force_constant_N_per_m": {"Zr": 258, "Ti": 390, "O": 222}, "rms_displacement_along_one_axis_at_298_K_Å": {"Zr": 0.078, "Ti": 0.065, "O": 0.086}, "rms_displacement_along_one_axis_at_0_K_Å": {"Zr": 0.038, "Ti": 0.038, "O": 0.057}, "rms_displacement_by_axis_at_298_K_Å": {"Zr": {"a": 0.079, "b": 0.086, "c": 0.061}, "Ti": {"a": 0.062, "b": 0.062, "c": 0.067}, "O": {"a": 0.081, "b": 0.09, "c": 0.083}}}, "ground_state": {"method": "r²SCAN", "program": "dft", "energy_above_hull_meV_per_atom": 45, "magnetic_order": "none"}, "notes_on_the_results": {"notes": ["The zone's boundary is listed only where a wave doubles the cell. The softest mode there has 71% of its kinetic energy on Zr, 17% on Ti and 13% on O, and moves the atoms mostly along b. Zr moves furthest.", "The spectrum has no gap wider than 6 cm⁻¹.", "The remaining notes are on the crystal's structure and ground state.", "Another structure of this formula, one from the Materials Project in space group P1, lies 12 meV per atom below the crystal."]}, "run_times": {"this_property": ["r²SCAN single point, 37 runs (9 atoms, 192 k-points): 18 to 24 s each on 4 vCPUs (AMD EPYC), summing to 13 min.", "r²SCAN single point, 81 runs (18 atoms, 96 k-points): 9 to 21 s each on 16 vCPUs, summing to 18 min.", "r²SCAN single point, 199 runs: from 9 s (18 atoms, 96 k-points) to 34 s (36 atoms, 48 k-points) on 16 vCPUs, summing to 61 min.", "r²SCAN DFPT permittivity and Born charges with their ground state (9 atoms, 108 k-points, further k-points of its own for the field's response): 9 s on 16 vCPUs (AMD EPYC).", "phonopy, phonon spectrum and thermal properties from given force constants (9 atoms): 6 s on 4 vCPUs (AMD EPYC).", "phonopy, phonon density of states from given force constants (9 atoms): 4 s on 4 vCPUs (AMD EPYC).", "phonopy, phonon dispersion from given force constants (9 atoms): 2 s on 4 vCPUs (AMD EPYC).", "Together these used 22 vCPU-hours."]}}